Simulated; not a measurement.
{"series": "on α-cristobalite SiO₂(101) with 4.9 single silanols per nm²: first SiH(NMe₂)₃ binds at O–H and loses NMe₂ as HNMe₂; and in this step HY replaces the grafted group's NMe₂ with Y, releasing HNMe₂", "what_changes": "the molecule HY", "about": "These values are gathered from the members' own records, and the series may have further members that aren't given here. A pair of members is compared in the methods that have both. The methods disagree on it if two put it in opposite orders, each by more than any stated margin, and it's otherwise too close to tell if one is within that margin. Signs are counted likewise. A percentage is null where the mean size is within the margin. Agreement between methods doesn't show that they're right.", "quantities": [{"quantity": "the barrier from the lowest earlier minimum on the surface to the saddle, in eV", "methods_and_checks": [{"for": ["AcOH", "H₂", "H₂O₂", "MeNH₂", "MeOH", "Me₂NNH₂", "glycol", "iPrOH", "tBuOH"], "about": "Plane-wave PAW DFT on slabs in VASP 6.6.1, with no zero-point terms. A learned potential proposed the structures, r²SCAN+rVV10 converged them, and any other method is a single point on those. This sort of step missed our check against measurements. Against 4 measured apparent activation energies, of silanes with silica's OH and of water with Al–CH₃, with zero-point terms added, r²SCAN+rVV10 was off by 0.27 eV on average (31% of their mean size), and too low in 2. On the same structures the error was 0.26 eV (30%) in HSE06-D3(BJ), 0.28 eV (33%) in rev-vdW-DF2, 0.48 eV (56%) in RPBE. Of 5 differences over 0.3 eV between those cases, r²SCAN+rVV10 had the right sign in 3, and was off by 0.45 eV (55%) on average. One reference was measured in supercritical CO₂, and one is our slope through two measured rates. No barrier of a metal precursor, or on a nitride, was checked. As a rough test of energies, one molecule's ligand exchanges in r²SCAN+rVV10 released this share of a whole cycle's measured heat, which includes the film's condensation: 72% for Al₂O₃. These checks, and any counts of repeated searches, are from calculations in our DFT code, another code. On our DFT code's structures for 81 cases, VASP's barriers and energies differed from that code's by a mean 0.016 eV in r²SCAN+rVV10 (1.4% of their mean size), by 0.009 eV or less in HSE06-D3(BJ) and RPBE (under 1%), and by 0.031 eV in rev-vdW-DF2 (3%). In the 38 quickest of 64 cases that were repeated whole, r²SCAN+rVV10's values differed by a median 0.013 eV (1%). But three of those searches ended with another path or site, and had values up to fourfold, or 1.5 eV, apart. RPBE has no dispersion term, so can put a state that dispersion binds, as it does a large adsorbed molecule, far too high. The methods' agreement is therefore also counted without it. A value “on a cluster” is a hybrid's on the slab, corrected to the named method on a cluster that is cut from it, and so isn't independent of that hybrid's."}, {"for": ["HCOOH", "N₂H₄"], "about": "Plane-wave PAW DFT on slabs in VASP 6.6.1, with no zero-point terms. A learned potential proposed the structures, r²SCAN+rVV10 converged them, and any other method is a single point on those. This sort of step missed our check against measurements. Against 4 measured apparent activation energies, of silanes with silica's OH and of water with Al–CH₃, with zero-point terms added, r²SCAN+rVV10 was off by 0.27 eV on average (31% of their mean size), and too low in 2. On the same structures the error was 0.26 eV (30%) in HSE06-D3(BJ), 0.28 eV (33%) in rev-vdW-DF2, 0.48 eV (56%) in RPBE. Of 5 differences over 0.3 eV between those cases, r²SCAN+rVV10 had the right sign in 3, and was off by 0.45 eV (55%) on average. One reference was measured in supercritical CO₂, and one is our slope through two measured rates. No barrier of a metal precursor, or on a nitride, was checked. As a rough test of energies, one molecule's ligand exchanges in r²SCAN+rVV10 released this share of a whole cycle's measured heat, which includes the film's condensation: 72% for Al₂O₃. These checks, and any counts of repeated searches, are from calculations in our DFT code, another code. On our DFT code's structures for 81 cases, VASP's barriers and energies differed from that code's by a mean 0.016 eV in r²SCAN+rVV10 (1.4% of their mean size), by 0.009 eV or less in HSE06-D3(BJ) and RPBE (under 1%), and by 0.031 eV in rev-vdW-DF2 (3%). In the 38 quickest of 64 cases that were repeated whole, r²SCAN+rVV10's values differed by a median 0.013 eV (1%). But three of those searches ended with another path or site, and had values up to fourfold, or 1.5 eV, apart. RPBE has no dispersion term, so can put a state that dispersion binds, as it does a large adsorbed molecule, far too high. The methods' agreement is therefore also counted without it."}], "members": [{"member": "AcOH", "note": "Only a later part of the step has a saddle."}, {"member": "HCOOH", "note": "Its own record lists a doubt.", "r²SCAN+rVV10": 0.52, "HSE06-D3(BJ)": 0.57, "rev-vdW-DF2": 0.58, "RPBE": 0.78}, {"member": "H₂", "r²SCAN+rVV10": 1.49, "CCSD(T) on a cluster": 1.64, "HSE06-D3(BJ)": 1.5, "rev-vdW-DF2": 1.54, "RPBE": 1.65, "ωB97M-V on a cluster": 1.53}, {"member": "H₂O₂", "note": "Its value was withheld."}, {"member": "MeNH₂", "note": "Its own record lists a doubt.", "r²SCAN+rVV10": 0.86, "CCSD(T) on a cluster": 0.94, "HSE06-D3(BJ)": 0.97, "rev-vdW-DF2": 0.82, "RPBE": 0.97, "ωB97M-V on a cluster": 0.9}, {"member": "MeOH", "r²SCAN+rVV10": 0.8, "CCSD(T) on a cluster": 0.97, "HSE06-D3(BJ)": 0.97, "rev-vdW-DF2": 0.74, "RPBE": 1.0, "ωB97M-V on a cluster": 0.93}, {"member": "Me₂NNH₂", "note": "Its own record lists a doubt.", "r²SCAN+rVV10": 1.24, "HSE06-D3(BJ)": 1.35, "rev-vdW-DF2": 1.18, "RPBE": 1.43, "ωB97M-V on a cluster": 1.32}, {"member": "N₂H₄", "note": "Only a later part of the step has a saddle."}, {"member": "glycol", "r²SCAN+rVV10": 0.83, "HSE06-D3(BJ)": 0.97, "rev-vdW-DF2": 0.8, "RPBE": 1.25, "ωB97M-V on a cluster": 0.94}, {"member": "iPrOH", "note": "Its value was withheld."}, {"member": "tBuOH", "note": "Its own record lists a doubt.", "r²SCAN+rVV10": 1.2, "HSE06-D3(BJ)": 1.36, "rev-vdW-DF2": 1.11, "RPBE": 1.41, "ωB97M-V on a cluster": 1.29}], "agreement": {"margin": 0.03, "all methods but RPBE and CCSD(T) on a cluster and ωB97M-V on a cluster": {"on_each_member's_sign": {"agree": 7, "disagree": 0}, "on_each_pair's_order": {"agree": 17, "disagree": 0, "too_close_to_tell": 4}}, "all methods": {"on_each_member's_sign": {"agree": 7, "disagree": 0}, "on_each_pair's_order": {"agree": 17, "disagree": 0, "too_close_to_tell": 4}}, "HSE06-D3(BJ) against r²SCAN+rVV10": {"on_each_member's_sign": {"agree": 7, "disagree": 0}, "on_each_pair's_order": {"agree": 17, "disagree": 0, "too_close_to_tell": 4}, "mean_difference": 0.107, "mean_absolute_difference_as_percent_of_the_mean_size": 10.8, "mean_absolute_difference_in_changes_between_members_as_percent_of_their_mean_size": 17.5}, "rev-vdW-DF2 against r²SCAN+rVV10": {"on_each_member's_sign": {"agree": 7, "disagree": 0}, "on_each_pair's_order": {"agree": 19, "disagree": 0, "too_close_to_tell": 2}, "mean_difference": -0.0243, "mean_absolute_difference_as_percent_of_the_mean_size": 5.6, "mean_absolute_difference_in_changes_between_members_as_percent_of_their_mean_size": 16.8}, "RPBE against r²SCAN+rVV10": {"on_each_member's_sign": {"agree": 7, "disagree": 0}, "on_each_pair's_order": {"agree": 17, "disagree": 0, "too_close_to_tell": 4}, "mean_difference": 0.221, "mean_absolute_difference_as_percent_of_the_mean_size": 22.3, "mean_absolute_difference_in_changes_between_members_as_percent_of_their_mean_size": 27.6}, "ωB97M-V on a cluster against r²SCAN+rVV10": {"on_each_member's_sign": {"agree": 6, "disagree": 0}, "on_each_pair's_order": {"agree": 11, "disagree": 0, "too_close_to_tell": 4}, "mean_difference": 0.0817, "mean_absolute_difference_as_percent_of_the_mean_size": 7.6, "mean_absolute_difference_in_changes_between_members_as_percent_of_their_mean_size": 13.3}, "CCSD(T) on a cluster against r²SCAN+rVV10": {"on_each_member's_sign": {"agree": 3, "disagree": 0}, "on_each_pair's_order": {"agree": 2, "disagree": 0, "too_close_to_tell": 1}, "mean_difference": 0.133, "mean_absolute_difference_as_percent_of_the_mean_size": 12.7, "mean_absolute_difference_in_changes_between_members_as_percent_of_their_mean_size": 13.0}}}, {"quantity": "the largest rise on the whole way from the reactants to the products, any desorption included, in eV", "methods_and_checks": [{"for": ["AcOH", "H₂", "H₂O₂", "MeNH₂", "MeOH", "Me₂NNH₂", "glycol", "iPrOH", "tBuOH"], "about": "Plane-wave PAW DFT on slabs in VASP 6.6.1, with no zero-point terms. A learned potential proposed the structures, r²SCAN+rVV10 converged them, and any other method is a single point on those. This sort of step missed our check against measurements. Against 4 measured apparent activation energies, of silanes with silica's OH and of water with Al–CH₃, with zero-point terms added, r²SCAN+rVV10 was off by 0.27 eV on average (31% of their mean size), and too low in 2. On the same structures the error was 0.26 eV (30%) in HSE06-D3(BJ), 0.28 eV (33%) in rev-vdW-DF2, 0.48 eV (56%) in RPBE. Of 5 differences over 0.3 eV between those cases, r²SCAN+rVV10 had the right sign in 3, and was off by 0.45 eV (55%) on average. One reference was measured in supercritical CO₂, and one is our slope through two measured rates. No barrier of a metal precursor, or on a nitride, was checked. As a rough test of energies, one molecule's ligand exchanges in r²SCAN+rVV10 released this share of a whole cycle's measured heat, which includes the film's condensation: 72% for Al₂O₃. These checks, and any counts of repeated searches, are from calculations in our DFT code, another code. On our DFT code's structures for 81 cases, VASP's barriers and energies differed from that code's by a mean 0.016 eV in r²SCAN+rVV10 (1.4% of their mean size), by 0.009 eV or less in HSE06-D3(BJ) and RPBE (under 1%), and by 0.031 eV in rev-vdW-DF2 (3%). In the 38 quickest of 64 cases that were repeated whole, r²SCAN+rVV10's values differed by a median 0.013 eV (1%). But three of those searches ended with another path or site, and had values up to fourfold, or 1.5 eV, apart. RPBE has no dispersion term, so can put a state that dispersion binds, as it does a large adsorbed molecule, far too high. The methods' agreement is therefore also counted without it. A value “on a cluster” is a hybrid's on the slab, corrected to the named method on a cluster that is cut from it, and so isn't independent of that hybrid's."}, {"for": ["HCOOH", "N₂H₄"], "about": "Plane-wave PAW DFT on slabs in VASP 6.6.1, with no zero-point terms. A learned potential proposed the structures, r²SCAN+rVV10 converged them, and any other method is a single point on those. This sort of step missed our check against measurements. Against 4 measured apparent activation energies, of silanes with silica's OH and of water with Al–CH₃, with zero-point terms added, r²SCAN+rVV10 was off by 0.27 eV on average (31% of their mean size), and too low in 2. On the same structures the error was 0.26 eV (30%) in HSE06-D3(BJ), 0.28 eV (33%) in rev-vdW-DF2, 0.48 eV (56%) in RPBE. Of 5 differences over 0.3 eV between those cases, r²SCAN+rVV10 had the right sign in 3, and was off by 0.45 eV (55%) on average. One reference was measured in supercritical CO₂, and one is our slope through two measured rates. No barrier of a metal precursor, or on a nitride, was checked. As a rough test of energies, one molecule's ligand exchanges in r²SCAN+rVV10 released this share of a whole cycle's measured heat, which includes the film's condensation: 72% for Al₂O₃. These checks, and any counts of repeated searches, are from calculations in our DFT code, another code. On our DFT code's structures for 81 cases, VASP's barriers and energies differed from that code's by a mean 0.016 eV in r²SCAN+rVV10 (1.4% of their mean size), by 0.009 eV or less in HSE06-D3(BJ) and RPBE (under 1%), and by 0.031 eV in rev-vdW-DF2 (3%). In the 38 quickest of 64 cases that were repeated whole, r²SCAN+rVV10's values differed by a median 0.013 eV (1%). But three of those searches ended with another path or site, and had values up to fourfold, or 1.5 eV, apart. RPBE has no dispersion term, so can put a state that dispersion binds, as it does a large adsorbed molecule, far too high. The methods' agreement is therefore also counted without it."}], "members": [{"member": "AcOH", "note": "Only a later part of the step has a saddle."}, {"member": "HCOOH", "note": "Its own record lists a doubt.", "r²SCAN+rVV10": 0.7, "HSE06-D3(BJ)": 0.65, "rev-vdW-DF2": 0.7, "RPBE": 0.78}, {"member": "H₂", "r²SCAN+rVV10": 1.49, "CCSD(T) on a cluster": 1.64, "HSE06-D3(BJ)": 1.5, "rev-vdW-DF2": 1.54, "RPBE": 1.68, "ωB97M-V on a cluster": 1.53}, {"member": "H₂O₂", "note": "Its value was withheld."}, {"member": "MeNH₂", "note": "Its own record lists a doubt.", "r²SCAN+rVV10": 0.86, "CCSD(T) on a cluster": 0.94, "HSE06-D3(BJ)": 0.97, "rev-vdW-DF2": 0.82, "RPBE": 0.97, "ωB97M-V on a cluster": 0.9}, {"member": "MeOH", "r²SCAN+rVV10": 0.8, "CCSD(T) on a cluster": 0.97, "HSE06-D3(BJ)": 0.97, "rev-vdW-DF2": 0.74, "RPBE": 1.0, "ωB97M-V on a cluster": 0.93}, {"member": "Me₂NNH₂", "note": "Its own record lists a doubt.", "r²SCAN+rVV10": 1.24, "HSE06-D3(BJ)": 1.35, "rev-vdW-DF2": 1.18, "RPBE": 1.43, "ωB97M-V on a cluster": 1.32}, {"member": "N₂H₄", "note": "Only a later part of the step has a saddle."}, {"member": "glycol", "r²SCAN+rVV10": 0.83, "HSE06-D3(BJ)": 0.97, "rev-vdW-DF2": 0.8, "RPBE": 1.25, "ωB97M-V on a cluster": 0.94}, {"member": "iPrOH", "note": "Its value was withheld."}, {"member": "tBuOH", "note": "Its own record lists a doubt.", "r²SCAN+rVV10": 1.2, "HSE06-D3(BJ)": 1.36, "rev-vdW-DF2": 1.11, "RPBE": 1.45, "ωB97M-V on a cluster": 1.29}], "agreement": {"margin": 0.03, "all methods but RPBE and CCSD(T) on a cluster and ωB97M-V on a cluster": {"on_each_member's_sign": {"agree": 7, "disagree": 0}, "on_each_pair's_order": {"agree": 17, "disagree": 0, "too_close_to_tell": 4}}, "all methods": {"on_each_member's_sign": {"agree": 7, "disagree": 0}, "on_each_pair's_order": {"agree": 17, "disagree": 0, "too_close_to_tell": 4}}, "HSE06-D3(BJ) against r²SCAN+rVV10": {"on_each_member's_sign": {"agree": 7, "disagree": 0}, "on_each_pair's_order": {"agree": 17, "disagree": 0, "too_close_to_tell": 4}, "mean_difference": 0.0929, "mean_absolute_difference_as_percent_of_the_mean_size": 10.5, "mean_absolute_difference_in_changes_between_members_as_percent_of_their_mean_size": 27.3}, "rev-vdW-DF2 against r²SCAN+rVV10": {"on_each_member's_sign": {"agree": 7, "disagree": 0}, "on_each_pair's_order": {"agree": 19, "disagree": 0, "too_close_to_tell": 2}, "mean_difference": -0.0329, "mean_absolute_difference_as_percent_of_the_mean_size": 4.6, "mean_absolute_difference_in_changes_between_members_as_percent_of_their_mean_size": 15.7}, "RPBE against r²SCAN+rVV10": {"on_each_member's_sign": {"agree": 7, "disagree": 0}, "on_each_pair's_order": {"agree": 17, "disagree": 0, "too_close_to_tell": 4}, "mean_difference": 0.206, "mean_absolute_difference_as_percent_of_the_mean_size": 20.2, "mean_absolute_difference_in_changes_between_members_as_percent_of_their_mean_size": 36.2}, "ωB97M-V on a cluster against r²SCAN+rVV10": {"on_each_member's_sign": {"agree": 6, "disagree": 0}, "on_each_pair's_order": {"agree": 11, "disagree": 0, "too_close_to_tell": 4}, "mean_difference": 0.0817, "mean_absolute_difference_as_percent_of_the_mean_size": 7.6, "mean_absolute_difference_in_changes_between_members_as_percent_of_their_mean_size": 13.3}, "CCSD(T) on a cluster against r²SCAN+rVV10": {"on_each_member's_sign": {"agree": 3, "disagree": 0}, "on_each_pair's_order": {"agree": 2, "disagree": 0, "too_close_to_tell": 1}, "mean_difference": 0.133, "mean_absolute_difference_as_percent_of_the_mean_size": 12.7, "mean_absolute_difference_in_changes_between_members_as_percent_of_their_mean_size": 13.0}}}, {"quantity": "the saddle's energy from the gas, in eV", "methods_and_checks": [{"for": ["AcOH", "H₂", "H₂O₂", "MeNH₂", "MeOH", "Me₂NNH₂", "glycol", "iPrOH", "tBuOH"], "about": "Plane-wave PAW DFT on slabs in VASP 6.6.1, with no zero-point terms. A learned potential proposed the structures, r²SCAN+rVV10 converged them, and any other method is a single point on those. This sort of step missed our check against measurements. Against 4 measured apparent activation energies, of silanes with silica's OH and of water with Al–CH₃, with zero-point terms added, r²SCAN+rVV10 was off by 0.27 eV on average (31% of their mean size), and too low in 2. On the same structures the error was 0.26 eV (30%) in HSE06-D3(BJ), 0.28 eV (33%) in rev-vdW-DF2, 0.48 eV (56%) in RPBE. Of 5 differences over 0.3 eV between those cases, r²SCAN+rVV10 had the right sign in 3, and was off by 0.45 eV (55%) on average. One reference was measured in supercritical CO₂, and one is our slope through two measured rates. No barrier of a metal precursor, or on a nitride, was checked. As a rough test of energies, one molecule's ligand exchanges in r²SCAN+rVV10 released this share of a whole cycle's measured heat, which includes the film's condensation: 72% for Al₂O₃. These checks, and any counts of repeated searches, are from calculations in our DFT code, another code. On our DFT code's structures for 81 cases, VASP's barriers and energies differed from that code's by a mean 0.016 eV in r²SCAN+rVV10 (1.4% of their mean size), by 0.009 eV or less in HSE06-D3(BJ) and RPBE (under 1%), and by 0.031 eV in rev-vdW-DF2 (3%). In the 38 quickest of 64 cases that were repeated whole, r²SCAN+rVV10's values differed by a median 0.013 eV (1%). But three of those searches ended with another path or site, and had values up to fourfold, or 1.5 eV, apart. RPBE has no dispersion term, so can put a state that dispersion binds, as it does a large adsorbed molecule, far too high. The methods' agreement is therefore also counted without it. A value “on a cluster” is a hybrid's on the slab, corrected to the named method on a cluster that is cut from it, and so isn't independent of that hybrid's."}, {"for": ["HCOOH", "N₂H₄"], "about": "Plane-wave PAW DFT on slabs in VASP 6.6.1, with no zero-point terms. A learned potential proposed the structures, r²SCAN+rVV10 converged them, and any other method is a single point on those. This sort of step missed our check against measurements. Against 4 measured apparent activation energies, of silanes with silica's OH and of water with Al–CH₃, with zero-point terms added, r²SCAN+rVV10 was off by 0.27 eV on average (31% of their mean size), and too low in 2. On the same structures the error was 0.26 eV (30%) in HSE06-D3(BJ), 0.28 eV (33%) in rev-vdW-DF2, 0.48 eV (56%) in RPBE. Of 5 differences over 0.3 eV between those cases, r²SCAN+rVV10 had the right sign in 3, and was off by 0.45 eV (55%) on average. One reference was measured in supercritical CO₂, and one is our slope through two measured rates. No barrier of a metal precursor, or on a nitride, was checked. As a rough test of energies, one molecule's ligand exchanges in r²SCAN+rVV10 released this share of a whole cycle's measured heat, which includes the film's condensation: 72% for Al₂O₃. These checks, and any counts of repeated searches, are from calculations in our DFT code, another code. On our DFT code's structures for 81 cases, VASP's barriers and energies differed from that code's by a mean 0.016 eV in r²SCAN+rVV10 (1.4% of their mean size), by 0.009 eV or less in HSE06-D3(BJ) and RPBE (under 1%), and by 0.031 eV in rev-vdW-DF2 (3%). In the 38 quickest of 64 cases that were repeated whole, r²SCAN+rVV10's values differed by a median 0.013 eV (1%). But three of those searches ended with another path or site, and had values up to fourfold, or 1.5 eV, apart. RPBE has no dispersion term, so can put a state that dispersion binds, as it does a large adsorbed molecule, far too high. The methods' agreement is therefore also counted without it."}], "members": [{"member": "AcOH", "note": "Only a later part of the step has a saddle."}, {"member": "HCOOH", "note": "Its own record lists a doubt.", "r²SCAN+rVV10": -0.36, "HSE06-D3(BJ)": -0.26, "rev-vdW-DF2": -0.22, "RPBE": 0.56}, {"member": "H₂", "r²SCAN+rVV10": 1.41, "CCSD(T) on a cluster": 1.54, "HSE06-D3(BJ)": 1.4, "rev-vdW-DF2": 1.44, "RPBE": 1.68, "ωB97M-V on a cluster": 1.43}, {"member": "H₂O₂", "note": "Its value was withheld."}, {"member": "MeNH₂", "note": "Its own record lists a doubt.", "r²SCAN+rVV10": 0.01, "CCSD(T) on a cluster": 0.1, "HSE06-D3(BJ)": 0.13, "rev-vdW-DF2": 0.01, "RPBE": 0.75, "ωB97M-V on a cluster": 0.06}, {"member": "MeOH", "r²SCAN+rVV10": 0.0, "CCSD(T) on a cluster": 0.19, "HSE06-D3(BJ)": 0.19, "rev-vdW-DF2": 0.0, "RPBE": 0.74, "ωB97M-V on a cluster": 0.15}, {"member": "Me₂NNH₂", "note": "Its own record lists a doubt.", "r²SCAN+rVV10": 0.17, "HSE06-D3(BJ)": 0.28, "rev-vdW-DF2": 0.14, "RPBE": 1.1, "ωB97M-V on a cluster": 0.21}, {"member": "N₂H₄", "note": "Only a later part of the step has a saddle."}, {"member": "glycol", "r²SCAN+rVV10": -0.26, "HSE06-D3(BJ)": -0.05, "rev-vdW-DF2": -0.21, "RPBE": 0.93, "ωB97M-V on a cluster": -0.04}, {"member": "iPrOH", "note": "Its value was withheld."}, {"member": "tBuOH", "note": "Its own record lists a doubt.", "r²SCAN+rVV10": 0.31, "HSE06-D3(BJ)": 0.48, "rev-vdW-DF2": 0.28, "RPBE": 1.45, "ωB97M-V on a cluster": 0.41}], "agreement": {"margin": 0.03, "all methods but RPBE and CCSD(T) on a cluster and ωB97M-V on a cluster": {"on_each_member's_sign": {"agree": 5, "disagree": 0, "too_close_to_tell": 2}, "on_each_pair's_order": {"agree": 19, "disagree": 0, "too_close_to_tell": 2}}, "all methods": {"on_each_member's_sign": {"agree": 3, "disagree": 2, "too_close_to_tell": 2}, "on_each_pair's_order": {"agree": 17, "disagree": 2, "too_close_to_tell": 2}}, "HSE06-D3(BJ) against r²SCAN+rVV10": {"on_each_member's_sign": {"agree": 5, "disagree": 0, "too_close_to_tell": 2}, "on_each_pair's_order": {"agree": 20, "disagree": 0, "too_close_to_tell": 1}, "mean_difference": 0.127, "mean_absolute_difference_as_percent_of_the_mean_size": 36.1, "mean_absolute_difference_in_changes_between_members_as_percent_of_their_mean_size": 13.6}, "rev-vdW-DF2 against r²SCAN+rVV10": {"on_each_member's_sign": {"agree": 5, "disagree": 0, "too_close_to_tell": 2}, "on_each_pair's_order": {"agree": 19, "disagree": 0, "too_close_to_tell": 2}, "mean_difference": 0.0229, "mean_absolute_difference_as_percent_of_the_mean_size": 11.1, "mean_absolute_difference_in_changes_between_members_as_percent_of_their_mean_size": 10.6}, "RPBE against r²SCAN+rVV10": {"on_each_member's_sign": {"agree": 3, "disagree": 2, "too_close_to_tell": 2}, "on_each_pair's_order": {"agree": 18, "disagree": 2, "too_close_to_tell": 1}, "mean_difference": 0.847, "mean_absolute_difference_as_percent_of_the_mean_size": 235.3, "mean_absolute_difference_in_changes_between_members_as_percent_of_their_mean_size": 56.6}, "ωB97M-V on a cluster against r²SCAN+rVV10": {"on_each_member's_sign": {"agree": 4, "disagree": 0, "too_close_to_tell": 2}, "on_each_pair's_order": {"agree": 14, "disagree": 0, "too_close_to_tell": 1}, "mean_difference": 0.0967, "mean_absolute_difference_as_percent_of_the_mean_size": 26.9, "mean_absolute_difference_in_changes_between_members_as_percent_of_their_mean_size": 14.6}, "CCSD(T) on a cluster against r²SCAN+rVV10": {"on_each_member's_sign": {"agree": 1, "disagree": 0, "too_close_to_tell": 2}, "on_each_pair's_order": {"agree": 2, "disagree": 0, "too_close_to_tell": 1}, "mean_difference": 0.137, "mean_absolute_difference_as_percent_of_the_mean_size": 28.9, "mean_absolute_difference_in_changes_between_members_as_percent_of_their_mean_size": 7.1}}}, {"quantity": "the adsorption energy, in eV", "methods_and_checks": [{"for": ["AcOH", "H₂", "H₂O₂", "MeNH₂", "MeOH", "Me₂NNH₂", "glycol", "iPrOH", "tBuOH"], "about": "Plane-wave PAW DFT on slabs in VASP 6.6.1, with no zero-point terms. A learned potential proposed the structures, r²SCAN+rVV10 converged them, and any other method is a single point on those. This sort of step missed our check against measurements. Against 4 measured apparent activation energies, of silanes with silica's OH and of water with Al–CH₃, with zero-point terms added, r²SCAN+rVV10 was off by 0.27 eV on average (31% of their mean size), and too low in 2. On the same structures the error was 0.26 eV (30%) in HSE06-D3(BJ), 0.28 eV (33%) in rev-vdW-DF2, 0.48 eV (56%) in RPBE. Of 5 differences over 0.3 eV between those cases, r²SCAN+rVV10 had the right sign in 3, and was off by 0.45 eV (55%) on average. One reference was measured in supercritical CO₂, and one is our slope through two measured rates. No barrier of a metal precursor, or on a nitride, was checked. As a rough test of energies, one molecule's ligand exchanges in r²SCAN+rVV10 released this share of a whole cycle's measured heat, which includes the film's condensation: 72% for Al₂O₃. These checks, and any counts of repeated searches, are from calculations in our DFT code, another code. On our DFT code's structures for 81 cases, VASP's barriers and energies differed from that code's by a mean 0.016 eV in r²SCAN+rVV10 (1.4% of their mean size), by 0.009 eV or less in HSE06-D3(BJ) and RPBE (under 1%), and by 0.031 eV in rev-vdW-DF2 (3%). In the 38 quickest of 64 cases that were repeated whole, r²SCAN+rVV10's values differed by a median 0.013 eV (1%). But three of those searches ended with another path or site, and had values up to fourfold, or 1.5 eV, apart. RPBE has no dispersion term, so can put a state that dispersion binds, as it does a large adsorbed molecule, far too high. The methods' agreement is therefore also counted without it. A value “on a cluster” is a hybrid's on the slab, corrected to the named method on a cluster that is cut from it, and so isn't independent of that hybrid's."}, {"for": ["HCOOH", "N₂H₄"], "about": "Plane-wave PAW DFT on slabs in VASP 6.6.1, with no zero-point terms. A learned potential proposed the structures, r²SCAN+rVV10 converged them, and any other method is a single point on those. This sort of step missed our check against measurements. Against 4 measured apparent activation energies, of silanes with silica's OH and of water with Al–CH₃, with zero-point terms added, r²SCAN+rVV10 was off by 0.27 eV on average (31% of their mean size), and too low in 2. On the same structures the error was 0.26 eV (30%) in HSE06-D3(BJ), 0.28 eV (33%) in rev-vdW-DF2, 0.48 eV (56%) in RPBE. Of 5 differences over 0.3 eV between those cases, r²SCAN+rVV10 had the right sign in 3, and was off by 0.45 eV (55%) on average. One reference was measured in supercritical CO₂, and one is our slope through two measured rates. No barrier of a metal precursor, or on a nitride, was checked. As a rough test of energies, one molecule's ligand exchanges in r²SCAN+rVV10 released this share of a whole cycle's measured heat, which includes the film's condensation: 72% for Al₂O₃. These checks, and any counts of repeated searches, are from calculations in our DFT code, another code. On our DFT code's structures for 81 cases, VASP's barriers and energies differed from that code's by a mean 0.016 eV in r²SCAN+rVV10 (1.4% of their mean size), by 0.009 eV or less in HSE06-D3(BJ) and RPBE (under 1%), and by 0.031 eV in rev-vdW-DF2 (3%). In the 38 quickest of 64 cases that were repeated whole, r²SCAN+rVV10's values differed by a median 0.013 eV (1%). But three of those searches ended with another path or site, and had values up to fourfold, or 1.5 eV, apart. RPBE has no dispersion term, so can put a state that dispersion binds, as it does a large adsorbed molecule, far too high. The methods' agreement is therefore also counted without it."}], "members": [{"member": "AcOH", "note": "Its own record lists a doubt. Its path starts with one bond already parted, for which no saddle was located.", "r²SCAN+rVV10": -0.9, "CCSD(T) on a cluster": -0.79, "HSE06-D3(BJ)": -0.85, "rev-vdW-DF2": -0.82, "RPBE": -0.08, "ωB97M-V on a cluster": -0.79}, {"member": "HCOOH", "note": "Its own record lists a doubt.", "r²SCAN+rVV10": -0.88, "HSE06-D3(BJ)": -0.83, "rev-vdW-DF2": -0.81, "RPBE": -0.22}, {"member": "H₂", "r²SCAN+rVV10": -0.08, "CCSD(T) on a cluster": -0.1, "HSE06-D3(BJ)": -0.1, "rev-vdW-DF2": -0.09, "RPBE": 0.03, "ωB97M-V on a cluster": -0.09}, {"member": "H₂O₂", "note": "Its own record lists a doubt.", "r²SCAN+rVV10": -0.77, "CCSD(T) on a cluster": -0.67, "HSE06-D3(BJ)": -0.69, "rev-vdW-DF2": -0.69, "RPBE": -0.25, "ωB97M-V on a cluster": -0.67}, {"member": "MeNH₂", "note": "Its own record lists a doubt.", "r²SCAN+rVV10": -0.84, "CCSD(T) on a cluster": -0.83, "HSE06-D3(BJ)": -0.83, "rev-vdW-DF2": -0.81, "RPBE": -0.22, "ωB97M-V on a cluster": -0.84}, {"member": "MeOH", "r²SCAN+rVV10": -0.8, "CCSD(T) on a cluster": -0.78, "HSE06-D3(BJ)": -0.78, "rev-vdW-DF2": -0.74, "RPBE": -0.26, "ωB97M-V on a cluster": -0.78}, {"member": "Me₂NNH₂", "note": "Its own record lists a doubt.", "r²SCAN+rVV10": -1.07, "HSE06-D3(BJ)": -1.07, "rev-vdW-DF2": -1.04, "RPBE": -0.33, "ωB97M-V on a cluster": -1.11}, {"member": "N₂H₄", "note": "Its own record lists a doubt. Its path starts with one bond already parted, for which no saddle was located.", "r²SCAN+rVV10": -0.97, "HSE06-D3(BJ)": -0.95, "rev-vdW-DF2": -0.91, "RPBE": -0.37}, {"member": "glycol", "r²SCAN+rVV10": -1.09, "HSE06-D3(BJ)": -1.02, "rev-vdW-DF2": -1.01, "RPBE": -0.32, "ωB97M-V on a cluster": -0.98}, {"member": "iPrOH", "note": "Its own record lists a doubt.", "r²SCAN+rVV10": -0.9, "HSE06-D3(BJ)": -0.87, "rev-vdW-DF2": -0.83, "RPBE": -0.06, "ωB97M-V on a cluster": -0.87}, {"member": "tBuOH", "note": "Its own record lists a doubt.", "r²SCAN+rVV10": -0.89, "HSE06-D3(BJ)": -0.88, "rev-vdW-DF2": -0.82, "RPBE": 0.04, "ωB97M-V on a cluster": -0.88}], "agreement": {"margin": 0.03, "all methods but CCSD(T) on a cluster and RPBE and ωB97M-V on a cluster": {"on_each_member's_sign": {"agree": 11, "disagree": 0}, "on_each_pair's_order": {"agree": 43, "disagree": 0, "too_close_to_tell": 12}}, "all methods": {"on_each_member's_sign": {"agree": 9, "disagree": 1, "too_close_to_tell": 1}, "on_each_pair's_order": {"agree": 30, "disagree": 16, "too_close_to_tell": 9}}, "HSE06-D3(BJ) against r²SCAN+rVV10": {"on_each_member's_sign": {"agree": 11, "disagree": 0}, "on_each_pair's_order": {"agree": 45, "disagree": 0, "too_close_to_tell": 10}, "mean_difference": 0.0291, "mean_absolute_difference_as_percent_of_the_mean_size": 3.9, "mean_absolute_difference_in_changes_between_members_as_percent_of_their_mean_size": 14.3}, "rev-vdW-DF2 against r²SCAN+rVV10": {"on_each_member's_sign": {"agree": 11, "disagree": 0}, "on_each_pair's_order": {"agree": 43, "disagree": 0, "too_close_to_tell": 12}, "mean_difference": 0.0564, "mean_absolute_difference_as_percent_of_the_mean_size": 7.0, "mean_absolute_difference_in_changes_between_members_as_percent_of_their_mean_size": 12.0}, "RPBE against r²SCAN+rVV10": {"on_each_member's_sign": {"agree": 9, "disagree": 1, "too_close_to_tell": 1}, "on_each_pair's_order": {"agree": 30, "disagree": 13, "too_close_to_tell": 12}, "mean_difference": 0.65, "mean_absolute_difference_as_percent_of_the_mean_size": 77.8, "mean_absolute_difference_in_changes_between_members_as_percent_of_their_mean_size": 96.8}, "ωB97M-V on a cluster against r²SCAN+rVV10": {"on_each_member's_sign": {"agree": 9, "disagree": 0}, "on_each_pair's_order": {"agree": 28, "disagree": 1, "too_close_to_tell": 7}, "mean_difference": 0.0367, "mean_absolute_difference_as_percent_of_the_mean_size": 5.9, "mean_absolute_difference_in_changes_between_members_as_percent_of_their_mean_size": 22.7}, "CCSD(T) on a cluster against r²SCAN+rVV10": {"on_each_member's_sign": {"agree": 5, "disagree": 0}, "on_each_pair's_order": {"agree": 7, "disagree": 1, "too_close_to_tell": 2}, "mean_difference": 0.044, "mean_absolute_difference_as_percent_of_the_mean_size": 7.7, "mean_absolute_difference_in_changes_between_members_as_percent_of_their_mean_size": 20.5}}}, {"quantity": "the reaction energy, in eV", "methods_and_checks": [{"for": ["AcOH", "H₂", "H₂O₂", "MeNH₂", "MeOH", "Me₂NNH₂", "glycol", "iPrOH", "tBuOH"], "about": "Plane-wave PAW DFT on slabs in VASP 6.6.1, with no zero-point terms. A learned potential proposed the structures, r²SCAN+rVV10 converged them, and any other method is a single point on those. This sort of step missed our check against measurements. Against 4 measured apparent activation energies, of silanes with silica's OH and of water with Al–CH₃, with zero-point terms added, r²SCAN+rVV10 was off by 0.27 eV on average (31% of their mean size), and too low in 2. On the same structures the error was 0.26 eV (30%) in HSE06-D3(BJ), 0.28 eV (33%) in rev-vdW-DF2, 0.48 eV (56%) in RPBE. Of 5 differences over 0.3 eV between those cases, r²SCAN+rVV10 had the right sign in 3, and was off by 0.45 eV (55%) on average. One reference was measured in supercritical CO₂, and one is our slope through two measured rates. No barrier of a metal precursor, or on a nitride, was checked. As a rough test of energies, one molecule's ligand exchanges in r²SCAN+rVV10 released this share of a whole cycle's measured heat, which includes the film's condensation: 72% for Al₂O₃. These checks, and any counts of repeated searches, are from calculations in our DFT code, another code. On our DFT code's structures for 81 cases, VASP's barriers and energies differed from that code's by a mean 0.016 eV in r²SCAN+rVV10 (1.4% of their mean size), by 0.009 eV or less in HSE06-D3(BJ) and RPBE (under 1%), and by 0.031 eV in rev-vdW-DF2 (3%). In the 38 quickest of 64 cases that were repeated whole, r²SCAN+rVV10's values differed by a median 0.013 eV (1%). But three of those searches ended with another path or site, and had values up to fourfold, or 1.5 eV, apart. RPBE has no dispersion term, so can put a state that dispersion binds, as it does a large adsorbed molecule, far too high. The methods' agreement is therefore also counted without it. A value “on a cluster” is a hybrid's on the slab, corrected to the named method on a cluster that is cut from it, and so isn't independent of that hybrid's."}, {"for": ["HCOOH", "N₂H₄"], "about": "Plane-wave PAW DFT on slabs in VASP 6.6.1, with no zero-point terms. A learned potential proposed the structures, r²SCAN+rVV10 converged them, and any other method is a single point on those. This sort of step missed our check against measurements. Against 4 measured apparent activation energies, of silanes with silica's OH and of water with Al–CH₃, with zero-point terms added, r²SCAN+rVV10 was off by 0.27 eV on average (31% of their mean size), and too low in 2. On the same structures the error was 0.26 eV (30%) in HSE06-D3(BJ), 0.28 eV (33%) in rev-vdW-DF2, 0.48 eV (56%) in RPBE. Of 5 differences over 0.3 eV between those cases, r²SCAN+rVV10 had the right sign in 3, and was off by 0.45 eV (55%) on average. One reference was measured in supercritical CO₂, and one is our slope through two measured rates. No barrier of a metal precursor, or on a nitride, was checked. As a rough test of energies, one molecule's ligand exchanges in r²SCAN+rVV10 released this share of a whole cycle's measured heat, which includes the film's condensation: 72% for Al₂O₃. These checks, and any counts of repeated searches, are from calculations in our DFT code, another code. On our DFT code's structures for 81 cases, VASP's barriers and energies differed from that code's by a mean 0.016 eV in r²SCAN+rVV10 (1.4% of their mean size), by 0.009 eV or less in HSE06-D3(BJ) and RPBE (under 1%), and by 0.031 eV in rev-vdW-DF2 (3%). In the 38 quickest of 64 cases that were repeated whole, r²SCAN+rVV10's values differed by a median 0.013 eV (1%). But three of those searches ended with another path or site, and had values up to fourfold, or 1.5 eV, apart. RPBE has no dispersion term, so can put a state that dispersion binds, as it does a large adsorbed molecule, far too high. The methods' agreement is therefore also counted without it."}], "members": [{"member": "AcOH", "note": "Its own record lists a doubt. In RPBE another of its products lies lower.", "r²SCAN+rVV10": -0.5, "HSE06-D3(BJ)": -0.47, "rev-vdW-DF2": -0.41, "RPBE": -0.44}, {"member": "HCOOH", "note": "Its own record lists a doubt. In RPBE another of its products lies lower.", "r²SCAN+rVV10": -0.44, "HSE06-D3(BJ)": -0.4, "rev-vdW-DF2": -0.33, "RPBE": -0.45}, {"member": "H₂", "r²SCAN+rVV10": 0.73, "HSE06-D3(BJ)": 0.64, "rev-vdW-DF2": 0.7, "RPBE": 0.14}, {"member": "H₂O₂", "note": "Its own record lists a doubt.", "r²SCAN+rVV10": -0.52, "HSE06-D3(BJ)": -0.38, "rev-vdW-DF2": -0.43, "RPBE": -0.55}, {"member": "MeNH₂", "note": "Its own record lists a doubt. In RPBE another of its products lies lower.", "r²SCAN+rVV10": -0.16, "HSE06-D3(BJ)": -0.14, "rev-vdW-DF2": -0.12, "RPBE": -0.18}, {"member": "MeOH", "r²SCAN+rVV10": -0.64, "HSE06-D3(BJ)": -0.58, "rev-vdW-DF2": -0.57, "RPBE": -0.66}, {"member": "Me₂NNH₂", "note": "Its own record lists a doubt.", "r²SCAN+rVV10": -0.21, "HSE06-D3(BJ)": -0.21, "rev-vdW-DF2": -0.17, "RPBE": -0.02}, {"member": "N₂H₄", "note": "Its own record lists a doubt.", "r²SCAN+rVV10": -0.16, "HSE06-D3(BJ)": -0.15, "rev-vdW-DF2": -0.12, "RPBE": -0.29}, {"member": "glycol", "r²SCAN+rVV10": -0.97, "HSE06-D3(BJ)": -0.91, "rev-vdW-DF2": -0.86, "RPBE": -0.75}, {"member": "iPrOH", "note": "Its own record lists a doubt.", "r²SCAN+rVV10": -0.72, "HSE06-D3(BJ)": -0.68, "rev-vdW-DF2": -0.64, "RPBE": -0.44}, {"member": "tBuOH", "note": "Its own record lists a doubt.", "r²SCAN+rVV10": -0.63, "HSE06-D3(BJ)": -0.62, "rev-vdW-DF2": -0.56, "RPBE": -0.41}], "agreement": {"margin": 0.03, "all methods but RPBE": {"on_each_member's_sign": {"agree": 11, "disagree": 0}, "on_each_pair's_order": {"agree": 51, "disagree": 0, "too_close_to_tell": 4}}, "all methods": {"on_each_member's_sign": {"agree": 10, "disagree": 0, "too_close_to_tell": 1}, "on_each_pair's_order": {"agree": 40, "disagree": 8, "too_close_to_tell": 7}}, "HSE06-D3(BJ) against r²SCAN+rVV10": {"on_each_member's_sign": {"agree": 11, "disagree": 0}, "on_each_pair's_order": {"agree": 51, "disagree": 0, "too_close_to_tell": 4}, "mean_difference": 0.0291, "mean_absolute_difference_as_percent_of_the_mean_size": 8.8, "mean_absolute_difference_in_changes_between_members_as_percent_of_their_mean_size": 12.4}, "rev-vdW-DF2 against r²SCAN+rVV10": {"on_each_member's_sign": {"agree": 11, "disagree": 0}, "on_each_pair's_order": {"agree": 52, "disagree": 0, "too_close_to_tell": 3}, "mean_difference": 0.0645, "mean_absolute_difference_as_percent_of_the_mean_size": 13.6, "mean_absolute_difference_in_changes_between_members_as_percent_of_their_mean_size": 9.5}, "RPBE against r²SCAN+rVV10": {"on_each_member's_sign": {"agree": 10, "disagree": 0, "too_close_to_tell": 1}, "on_each_pair's_order": {"agree": 41, "disagree": 6, "too_close_to_tell": 8}, "mean_difference": 0.0155, "mean_absolute_difference_as_percent_of_the_mean_size": 31.2, "mean_absolute_difference_in_changes_between_members_as_percent_of_their_mean_size": 53.4}}}]}